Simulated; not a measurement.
{"layers_of": "OH", "formula": "HO", "series": "Only the coverage changes.", "face": "Ir(111)", "about": "Part of a network of reactions for the thermal atomic layer deposition of Ir on itself. The slab was cut from the crystal at rev-vdW-DF2's lattice (a = 3.859 Å), and is 11.1 Å thick, with its lowest 67% of atoms held. In rev-vdW-DF2's tests of this slab with Cl, CO and an adatom, a finer k-mesh than the energies' moved an energy of adsorption by up to 0.02 eV (1.0%), a wider cell (where the site was the same) by 0.05 eV (2.3%), and more held layers by 0.06 eV (2.9%), where the percentages are of those energies' mean size.", "method": "Plane-wave PAW DFT in our DFT code. rev-vdW-DF2 made the structures and vibrations, from starts that learned potentials proposed, and r²SCAN+rVV10, optB88-vdW and RPBE are single points on those structures. optB88-vdW is close kin to rev-vdW-DF2, so their agreement shows little. RPBE has no dispersion, so it binds large fragments too weakly, to the slab and to each other. A star marks what is adsorbed. Energies are electronic, with no zero-point energy unless they say so. PET-MAD ran with D3 dispersion. The slab is Ir96, with its lowest 64 atoms held, in a cell of 1.03 nm² by 27.5 Å, with a dipole correction. Its k-mesh is 2×2 shifted for structures and 3×3 shifted for energies, which are extrapolated from a Gaussian smearing of 0.2 eV. Each energy had a search for lower electronic states. rev-vdW-DF2's also tested for a magnet, and the other methods have spin only where it found one. Each layer is the lowest that was found with every copy whole and touching the slab, and with no atom of the slab over about 1.8 Å from its site. It has to repeat with the cell, so an order that doesn't fit is missed. Copies may not come within bonding distance, of about 1.25 single bonds, except by metal, Si or B atoms, or as bare P. Nothing here tests a layer against breaking up, or against a compound of the film.", "known_errors": ["Against 9 binding energies of H, O and small molecules on Ru, Rh and Ir, derived from measurements, the mean absolute error was 0.33 eV (29% of the mean size) in rev-vdW-DF2, 0.49 (43%) in r²SCAN+rVV10, 0.33 (29%) in optB88-vdW and 0.29 (25%) in RPBE. In rev-vdW-DF2, all of them were too strong. RPBE's error is mostly that of NH₃ and two alkanes, which it binds too weakly or not at all. In rev-vdW-DF2, 7 differences between them of over 0.2 eV (0.61 on average) were 25% off, and 100% had the right sign. So rev-vdW-DF2 missed our pass mark (0.2 eV and 25%, with differences under 50% off and 85% right in sign). Trends between faces are barely tested. No measured case had a halogen, a precursor or a large ligand, or was on Mo or a compound.", "Against the 7 densest layers seen in vacuum on Ru and Rh, the mean absolute error was 0.10 of a layer (17% of the mean size) in rev-vdW-DF2, 0.14 (23%) in r²SCAN+rVV10, 0.10 (17%) in optB88-vdW and 0.08 (14%) in RPBE. Ours end where one more molecule binds by under 30 kT, partly at assumed temperatures, and Cl's and Br's were 56% and 31% too dense in rev-vdW-DF2, though slow sticking may limit the measured ones. Against 2 measured falls of binding with coverage on Ru, the mean absolute error was 0.18 eV (41% of the mean size) in rev-vdW-DF2, 0.15 (34%) in r²SCAN+rVV10, 0.18 (40%) in optB88-vdW and 0.07 (16%) in RPBE. So rev-vdW-DF2 met our pass mark (20% in the layers, and 0.2 eV and 50% in the falls). No measured case was of a large ligand, or on Mo or a compound.", "For 42 random fragments and faces, a search twice as long from another seed differed by 0.010 eV a copy on average over 216 counts (4% of their mean change with coverage), and 0.24 at worst, where no atom of the slab had moved by over 0.8 Å. Where one had, it was 0.037 eV a copy on average over 69 counts (11% of their mean change with coverage), and 0.23 at worst.", "In 54 random cases with no spin in the narrower cells, VASP's r²SCAN+rVV10 gave the changes in a copy's mean energy with coverage within 0.011 eV of this program's on average (2.4% of their mean size), and 0.05 eV at worst."], "search": "At each count the learned potential PET-MAD began 64 to 112 relaxations, of ordered and random arrangements and of changes to the lowest. Another learned potential also ranked the lowest, with short anneals. DFT relaxed up to 4 of each count, and a lower one may exist.", "reaction": "H2O(g) → OH* + 0.5 H2(g)", "how_to_read": "A further copy's energy is the mean for those added since the row before. Structures have z from the clean slab's highest atom. Distances between copies leave out H. Only the last listed copy vibrates, with everything else still, and it needn't be a typical one.", "clean_face_in_rev-vdW-DF2": {"sides_Å": [[10.91, 0.0], [-5.46, 9.45]], "repeats_of_its_smallest_cell": 16, "work_function_eV": 5.75, "highest_atoms_Å": "Ir 0.00 0.00 -2.18; Ir -1.36 2.36 -2.18; Ir -2.72 4.72 -2.18; Ir -4.09 7.09 -2.18; Ir 2.73 0.00 -2.18; Ir 1.37 2.36 -2.18; Ir 0.00 4.72 -2.18; Ir -1.36 7.09 -2.18; Ir 5.46 0.00 -2.18; Ir 4.10 2.36 -2.18; Ir 2.73 4.72 -2.18; Ir 1.37 7.09 -2.18; Ir 8.19 0.00 -2.18; Ir 6.83 2.36 -2.18; Ir 5.46 4.72 -2.18; Ir 4.10 7.09 -2.18; Ir 0.01 1.57 0.00; Ir -1.35 3.93 0.00; Ir -2.72 6.29 0.00; Ir -4.08 8.66 0.00; Ir 2.74 1.57 0.00; Ir 1.38 3.93 0.00; Ir 0.01 6.29 0.00; Ir -1.35 8.66 0.00; Ir 5.47 1.57 0.00; Ir 4.11 3.93 0.00; Ir 2.74 6.29 0.00; Ir 1.38 8.66 0.00; Ir 8.20 1.57 0.00; Ir 6.83 3.93 0.00; Ir 5.47 6.29 0.00; Ir 4.11 8.66 0.00"}, "layers": [{"copies": 1, "per_nm²": 1.0, "each_further_copy_eV": {"rev-vdW-DF2": 0.2, "r²SCAN+rVV10": 0.1, "optB88-vdW": 0.18, "RPBE": 0.67, "range": "0.57 eV, 198% of their mean size (0.10 eV without RPBE)", "signs": "agree"}, "in_rev-vdW-DF2": {"copies_by_their_bonds": {"O to 2 Ir": 1}, "bonds_to_the_slab_Å": {"O–Ir": "2.15"}, "mean_bader_charge_e": -0.4, "work_function_eV": 5.55, "largest_move_of_a_slab_atom_Å": 0.09, "the_last_copy's_wavenumbers_cm-1": "179 219 407 714 740 3524", "structure_Å": "O 3.43 7.47 1.72; H 2.67 7.91 2.16"}}, {"copies": 4, "per_nm²": 3.9, "each_further_copy_eV": {"rev-vdW-DF2": -0.06, "r²SCAN+rVV10": -0.15, "optB88-vdW": -0.08, "RPBE": 0.42, "range": "0.57 eV, 321% of their mean size (0.09 eV without RPBE)", "signs": "differ, but only by RPBE's"}, "mean_of_all_copies_eV": {"rev-vdW-DF2": 0.01, "r²SCAN+rVV10": -0.09, "optB88-vdW": -0.02, "RPBE": 0.48}, "in_rev-vdW-DF2": {"copies_by_their_bonds": {"O to 2 Ir": 2, "O to 1 Ir": 2}, "bonds_to_the_slab_Å": {"O–Ir": "1.99 to 2.12"}, "to_the_nearest_other_copy_Å": "2.53", "mean_bader_charge_e": -0.4, "work_function_eV": 5.5, "largest_move_of_a_slab_atom_Å": 0.1, "the_last_copy_is_bonded": "O to 2 Ir", "the_last_copy's_wavenumbers_cm-1": "266 311 467 1088 1128 2711", "structure_Å": "O -1.92 9.91 1.69; H -2.73 9.46 2.11; O -4.04 8.56 2.01; H -4.97 8.56 2.36; O 4.19 8.65 2.09; H 3.49 8.11 2.49; O 9.54 1.69 1.68; H 9.53 0.75 2.09"}}, {"copies": 6, "per_nm²": 5.8, "each_further_copy_eV": {"rev-vdW-DF2": -0.14, "r²SCAN+rVV10": -0.22, "optB88-vdW": -0.17, "RPBE": 0.34, "range": "0.56 eV, 257% of their mean size (0.08 eV without RPBE)", "signs": "differ, but only by RPBE's"}, "mean_of_all_copies_eV": {"rev-vdW-DF2": -0.04, "r²SCAN+rVV10": -0.13, "optB88-vdW": -0.07, "RPBE": 0.44}, "in_rev-vdW-DF2": {"copies_by_their_bonds": {"O to 1 Ir": 4, "O to 2 Ir": 2}, "bonds_to_the_slab_Å": {"O–Ir": "1.98 to 2.11"}, "to_the_nearest_other_copy_Å": "2.52 to 2.69", "mean_bader_charge_e": -0.4, "work_function_eV": 5.67, "largest_move_of_a_slab_atom_Å": 0.1, "the_last_copy_is_bonded": "O to 2 Ir", "the_last_copy's_wavenumbers_cm-1": "269 312 471 1115 1145 2513", "structure_Å": "O 4.12 8.64 2.06; H 3.20 8.42 2.37; O -1.34 8.64 2.06; H -2.26 8.42 2.37; O 1.43 8.56 2.04; H 0.51 8.44 2.39; O -4.03 8.56 2.04; H -4.95 8.44 2.39; O 4.11 1.68 1.67; H 4.11 0.73 2.06; O 9.56 1.68 1.67; H 9.57 0.73 2.06"}}, {"copies": 8, "per_nm²": 7.8, "each_further_copy_eV": {"rev-vdW-DF2": 0.08, "r²SCAN+rVV10": -0.01, "optB88-vdW": 0.06, "RPBE": 0.59, "range": "0.60 eV, 324% of their mean size (0.09 eV without RPBE)", "signs": "too near zero to tell"}, "mean_of_all_copies_eV": {"rev-vdW-DF2": -0.01, "r²SCAN+rVV10": -0.1, "optB88-vdW": -0.04, "RPBE": 0.48}, "in_rev-vdW-DF2": {"copies_by_their_bonds": {"O to 1 Ir": 5, "O to 2 Ir": 3}, "bonds_to_the_slab_Å": {"O–Ir": "1.94 to 2.12"}, "to_the_nearest_other_copy_Å": "2.50 to 2.67", "mean_bader_charge_e": -0.39, "work_function_eV": 5.58, "largest_move_of_a_slab_atom_Å": 0.11, "the_last_copy_is_bonded": "O to 2 Ir", "the_last_copy's_wavenumbers_cm-1": "262 306 463 1134 1172 2367", "structure_Å": "O -1.32 8.71 2.04; H -2.25 8.78 2.38; O 1.35 8.72 2.01; H 0.40 8.71 2.33; O 9.52 1.71 1.66; H 9.50 0.76 2.07; O -4.06 8.57 2.06; H -5.00 8.73 2.36; O 4.18 8.69 2.04; H 3.44 8.14 2.39; O 2.80 6.25 2.07; H 3.51 5.66 2.38; O 0.60 5.05 1.68; H 1.41 5.52 2.09; O 6.84 6.10 1.66; H 6.86 7.07 2.06"}}, {"copies": 10, "per_nm²": 9.7, "each_further_copy_eV": {"rev-vdW-DF2": -0.05, "r²SCAN+rVV10": -0.1, "optB88-vdW": -0.1, "RPBE": 0.39, "range": "0.49 eV, 306% of their mean size (0.05 eV without RPBE)", "signs": "differ, but only by RPBE's"}, "mean_of_all_copies_eV": {"rev-vdW-DF2": -0.02, "r²SCAN+rVV10": -0.1, "optB88-vdW": -0.05, "RPBE": 0.46}, "in_rev-vdW-DF2": {"copies_by_their_bonds": {"O to 1 Ir": 8, "O to 2 Ir": 2}, "bonds_to_the_slab_Å": {"O–Ir": "1.96 to 2.12"}, "to_the_nearest_other_copy_Å": "2.52 to 2.68", "mean_bader_charge_e": -0.39, "work_function_eV": 5.87, "largest_move_of_a_slab_atom_Å": 0.1, "the_last_copy_is_bonded": "O to 1 Ir", "the_last_copy's_wavenumbers_cm-1": "212 273 519 719 1123 3074", "structure_Å": "O 0.01 1.57 2.05; H 0.45 2.43 2.31; O -0.06 6.25 2.05; H 0.30 7.11 2.37; O 8.23 1.45 2.05; H 9.20 1.51 2.31; O 6.81 6.16 1.67; H 6.80 7.08 2.11; O 2.89 6.35 1.99; H 2.45 7.20 2.29; O 4.22 3.91 2.00; H 3.60 4.59 2.37; O -4.04 8.69 2.00; H -4.54 9.49 2.32; O 4.10 1.42 1.66; H 4.09 2.35 2.09; O 1.43 8.59 2.04; H 1.87 9.45 2.34; O 1.25 3.92 2.02; H 0.84 4.79 2.29"}}, {"copies": 12, "per_nm²": 11.6, "each_further_copy_eV": {"rev-vdW-DF2": -0.15, "r²SCAN+rVV10": -0.26, "optB88-vdW": -0.18, "RPBE": 0.47, "range": "0.73 eV, 275% of their mean size (0.11 eV without RPBE)", "signs": "differ, but only by RPBE's"}, "mean_of_all_copies_eV": {"rev-vdW-DF2": -0.04, "r²SCAN+rVV10": -0.13, "optB88-vdW": -0.07, "RPBE": 0.46}, "in_rev-vdW-DF2": {"copies_by_their_bonds": {"O to 1 Ir": 10, "O to 2 Ir": 2}, "bonds_to_the_slab_Å": {"O–Ir": "1.96 to 2.13"}, "to_the_nearest_other_copy_Å": "2.53 to 2.72", "mean_bader_charge_e": -0.37, "work_function_eV": 5.81, "largest_move_of_a_slab_atom_Å": 0.08, "the_last_copy_is_bonded": "O to 1 Ir", "the_last_copy's_wavenumbers_cm-1": "210 269 507 581 1064 3241", "structure_Å": "O 1.57 8.64 2.01; H 1.30 9.53 2.37; O -4.24 8.66 1.97; H -3.68 9.41 2.32; O 5.52 1.49 2.04; H 5.12 2.34 2.37; O 2.79 6.22 2.04; H 2.39 7.07 2.37; O 1.38 3.90 2.00; H 1.76 4.77 2.30; O 6.83 6.16 1.66; H 6.83 7.09 2.08; O 4.29 3.92 2.01; H 4.03 4.80 2.37; O -1.35 8.63 2.00; H -0.97 9.50 2.30; O -0.12 6.28 2.00; H -0.50 7.16 2.28; O 2.61 1.55 2.00; H 2.23 2.44 2.28; O 9.56 1.43 1.66; H 9.56 2.37 2.08; O -1.52 3.94 1.97; H -0.95 4.68 2.32"}}, {"copies": 14, "per_nm²": 13.6, "each_further_copy_eV": {"rev-vdW-DF2": -0.09, "r²SCAN+rVV10": -0.11, "optB88-vdW": -0.1, "RPBE": 0.57, "range": "0.68 eV, 313% of their mean size (0.02 eV without RPBE)", "signs": "differ, but only by RPBE's"}, "mean_of_all_copies_eV": {"rev-vdW-DF2": -0.05, "r²SCAN+rVV10": -0.12, "optB88-vdW": -0.08, "RPBE": 0.48}, "in_rev-vdW-DF2": {"copies_by_their_bonds": {"O to 1 Ir": 14}, "bonds_to_the_slab_Å": {"O–Ir": "1.92 to 1.99"}, "to_the_nearest_other_copy_Å": "2.60 to 2.67", "mean_bader_charge_e": -0.34, "work_function_eV": 6.04, "largest_move_of_a_slab_atom_Å": 0.07, "the_last_copy's_wavenumbers_cm-1": "209 271 539 687 1121 3065", "structure_Å": "O -4.15 8.62 1.98; H -4.63 9.46 2.26; O 5.52 6.29 1.97; H 5.98 7.14 2.26; O 0.08 1.50 1.99; H 0.75 2.18 2.27; O 5.52 1.58 1.96; H 5.98 2.43 2.25; O 4.01 3.95 1.98; H 3.52 4.77 2.27; O -1.33 3.99 2.00; H -1.84 4.82 2.27; O -2.56 6.30 1.98; H -2.15 7.18 2.26; O 1.26 3.93 1.98; H 0.30 4.12 2.23; O 6.78 3.94 1.98; H 6.32 4.79 2.26; O -1.32 8.61 1.99; H -1.72 9.46 2.30; O 2.81 1.57 1.98; H 3.26 2.42 2.26; O 3.93 8.65 1.98; H 3.55 9.54 2.26; O 8.25 1.56 1.99; H 8.73 2.38 2.28; O 2.69 6.31 1.98; H 3.17 7.15 2.27"}}, {"copies": 16, "per_nm²": 15.5, "each_further_copy_eV": {"rev-vdW-DF2": -0.25, "r²SCAN+rVV10": -0.34, "optB88-vdW": -0.27, "RPBE": 0.46, "range": "0.80 eV, 242% of their mean size (0.09 eV without RPBE)", "signs": "differ, but only by RPBE's"}, "mean_of_all_copies_eV": {"rev-vdW-DF2": -0.07, "r²SCAN+rVV10": -0.15, "optB88-vdW": -0.1, "RPBE": 0.47}, "in_rev-vdW-DF2": {"copies_by_their_bonds": {"O to 1 Ir": 16}, "bonds_to_the_slab_Å": {"O–Ir": "1.95"}, "to_the_nearest_other_copy_Å": "2.67", "mean_bader_charge_e": -0.34, "work_function_eV": 5.95, "largest_move_of_a_slab_atom_Å": 0.04, "the_last_copy's_wavenumbers_cm-1": "283 290 546 674 1129 3056", "structure_Å": "O -4.14 8.64 1.97; H -4.58 9.50 2.26; O 1.32 8.64 1.97; H 0.88 9.50 2.26; O 5.53 6.28 1.97; H 5.97 7.13 2.26; O 0.07 1.55 1.97; H 0.52 2.41 2.26; O 5.53 1.55 1.97; H 5.97 2.41 2.26; O 0.07 6.28 1.97; H 0.52 7.13 2.26; O 4.05 3.91 1.97; H 3.61 4.77 2.26; O -1.41 3.92 1.97; H -1.85 4.77 2.26; O -2.66 6.28 1.97; H -2.21 7.13 2.26; O 1.32 3.92 1.97; H 0.88 4.77 2.26; O 6.77 3.92 1.97; H 6.34 4.77 2.26; O -1.41 8.64 1.97; H -1.85 9.50 2.26; O 2.80 1.55 1.97; H 3.25 2.41 2.26; O 4.05 8.64 1.97; H 3.61 9.50 2.26; O 8.26 1.55 1.97; H 8.70 2.41 2.26; O 2.80 6.28 1.97; H 3.25 7.13 2.26"}}, {"copies": 17, "per_nm²": 16.5, "each_further_copy_eV": {"rev-vdW-DF2": 3.99, "r²SCAN+rVV10": 3.83, "optB88-vdW": 4.06, "RPBE": 4.98, "range": "1.15 eV, 27% of their mean size (0.23 eV without RPBE)", "signs": "agree"}, "mean_of_all_copies_eV": {"rev-vdW-DF2": 0.17, "r²SCAN+rVV10": 0.08, "optB88-vdW": 0.15, "RPBE": 0.74}, "in_rev-vdW-DF2": {"copies_by_their_bonds": {"O to 1 Ir": 16, "O to 3 Ir": 1}, "bonds_to_the_slab_Å": {"O–Ir": "1.92 to 2.03"}, "to_the_nearest_other_copy_Å": "2.27 to 2.68", "mean_bader_charge_e": -0.34, "work_function_eV": 5.92, "largest_move_of_a_slab_atom_Å": 0.28, "the_last_copy_is_bonded": "O to 1 Ir", "the_last_copy's_wavenumbers_cm-1": "296 302 545 695 1131 3041", "structure_Å": "O 4.14 3.91 2.01; H 4.77 4.63 2.32; O 8.11 1.62 1.96; H 7.14 1.56 2.23; O -1.38 8.66 1.99; H -1.87 9.49 2.27; O 6.97 3.85 1.94; H 7.95 3.88 2.20; O 1.28 8.66 1.99; H 0.31 8.67 2.25; O 2.73 1.51 1.96; H 1.77 1.56 2.25; O 1.44 3.88 1.95; H 2.39 3.92 2.25; O 5.77 6.04 2.10; H 6.75 6.13 2.34; O 4.10 9.04 2.09; H 3.58 9.87 2.33; O -2.66 6.35 1.97; H -2.21 7.21 2.25; O 2.34 6.30 2.15; H 2.04 7.26 2.32; O 0.08 1.70 1.96; H -0.38 2.55 2.24; O 4.15 7.07 0.91; H 4.15 7.07 1.93; O -0.13 6.16 1.96; H 0.82 5.97 2.26; O -1.34 3.92 1.97; H -0.92 4.81 2.22; O -4.16 8.67 1.96; H -5.08 8.93 2.27; O 5.47 1.60 1.96; H 4.98 2.43 2.25"}}], "denser_layers": "With 18 copies PET-MAD's relaxations left no such layer: two copies came within bonding distance (32 starts). DFT didn't try that count. Beyond 16 in the cell further copies bind over 3.5 eV more weakly than a lone one in rev-vdW-DF2, so those rows are forced packings. A real layer may saturate well before that.", "unevenness": "In rev-vdW-DF2 these counts lie above patches of a thinner and a denser layer: 4 (0.32 eV a cell), 6 (0.19 eV a cell), 8 (0.50 eV a cell), 10 (0.54 eV a cell), 12 (0.39 eV a cell), 14 (0.36 eV a cell). Either the copies gather into islands, or the cell or the search missed a lower arrangement.", "lower_structures": ["In rev-vdW-DF2, with 4 in the cell, a start in which two copies came within bonding distance ended 0.47 eV a cell lower, so that layer is at best metastable.", "In rev-vdW-DF2, with 10 in the cell, a start in which two copies came within bonding distance ended 0.43 eV a cell lower, so that layer is at best metastable."], "whether_the_methods_agree_on_further_copies": {"margin_eV": 0.05, "on_each_member's_sign": {"agree": 2, "disagree": 6, "too_close_to_tell": 1}, "on_each_pair's_order": {"agree": 24, "disagree": 3, "too_close_to_tell": 9}}, "run_times": ["a search for a fragment's layers with the learned potential PET-MAD (136 atoms): 3,548 s on 16 vCPUs (AMD EPYC).", "anneals by molecular dynamics, and relaxations with a learned potential, and not DFT, 9 runs (98 to 130 atoms): 76 to 134 s each on one shared H100.", "relaxations with a learned potential, and not DFT, 9 runs (98 to 130 atoms): 1 to 6 s each on one shared H100.", "rev-vdW-DF2 relaxation of a slab in our DFT code, 32 runs (96 to 130 atoms): 58 to 209 s each on 16 vCPUs (AMD EPYC).", "rev-vdW-DF2 single point on a slab in our DFT code, with a search for lower electronic states, 11 runs (96 to 130 atoms): 30 to 738 s each on 16 vCPUs (AMD EPYC).", "r²SCAN+rVV10 single point on a slab in our DFT code, with a search for lower electronic states, 10 runs (96 to 130 atoms): 189 to 289 s each on 16 vCPUs (AMD EPYC).", "optB88-vdW single point on a slab in our DFT code, with a search for lower electronic states, 10 runs (96 to 130 atoms): 52 to 95 s each on 16 vCPUs (AMD EPYC).", "RPBE single point on a slab in our DFT code, with a search for lower electronic states, 10 runs (96 to 130 atoms): 39 to 81 s each on 16 vCPUs (AMD EPYC).", "rev-vdW-DF2 force constants of an adsorbate by finite differences in our DFT code, 9 runs (98 to 130 atoms): 228 to 342 s each on 16 vCPUs (AMD EPYC)."]}